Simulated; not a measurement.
{"material": "amorphous Si₅₁N₃₆H₁₃ at 2.370 g/cm³", "family": "covalent amorphous films", "design": {"base": "Si", "second": "N", "second_percent": 36, "third": "H", "third_percent": 13, "fourth": null, "fourth_percent": 0, "packing": 89}, "nominal_atomic_percent": {"H": 13.0, "N": 36.0, "Si": 51.0}, "method": "One cell of this glass, which learned potentials quenched from the melt and DFT then relaxed. One cell's values scatter about the glass's. Springs hindered gas molecules from forming while it was hot, and where there is Si they also hinder any O from bonding to C or H. The density is an input. So fast a quench leaves far more dangling bonds than a real film has, and the composition may really crystallise or unmix. VASP then calculated the cells in r²SCAN+rVV10 at one k-point, without spin. A cell counts as relaxed if no force is over 0.15 eV/Å. A learned potential proposes how the ions follow a strain or a field, and directions in which it slides are pinned. That can leave one cell's modulus a fifth too high. The moduli are Voigt's averages, an upper bound. Neighbours are counted within 0.4 Å of the sum of their covalent radii but not across four-membered rings, and their means are over the atoms other than hydrogen. The mean bond length averages each kind of bond's median, and leaves out bonds to hydrogen. The formation energy is from the elements' crystals and molecules, whose runs had their own cutoff and k-meshes, with no correction. The electrons' responses are plain r²SCAN's. The spectrum is of independent electrons on a finer mesh, with the empty bands raised by HSE06's shift. The index is at 633 nm, from ε∞ in a finite field, with that spectrum's dispersion. A defect's absorption can pull a cell's index below √ε∞.", "check_against_measurements": {"summary": "Against measurements on deposited films, at their measured densities, this method's mean error, and its root-mean-square error in a change, were: Young's modulus 15% high and 31% (9 cases, and 4 with no value); index 31% high and 76% (10 cases, and 7 with no value); dielectric constant κ 4% low and 23% (13 cases, and 1 with no value). Over amorphous materials of all sorts, they were 1% high and 2% for 50 bond lengths, and 1% high and 13% for 53 coordination numbers. The index did no better than predicting no change. No formation energy or thermal conductivity was compared.", "properties": {"Young's modulus": {"bar": "missed, with an error in a change of 31%, against a bar of 22% and 143% for predicting no change", "least_change_taken_as_resolved": "37%"}, "dielectric constant κ": {"bar": "missed, with an error in a change of 23%, against a bar of 15% and 40% for predicting no change", "least_change_taken_as_resolved": "27%"}, "mean bond length": {"bar": "missed, with an error in a change of 2.7% among films, against a bar of 2% and 22% for predicting no change", "least_change_taken_as_resolved": "4%"}, "mean coordination number": {"bar": "missed, with an error in a change of 13% (15% among films), against a bar of 10% and 69% for predicting no change", "least_change_taken_as_resolved": "17%"}}, "failed": {"refractive index": "an error in a change of 76%, against a bar of 3.5% and 18% for predicting no change"}}, "atoms_in_the_cell": {"H": 14, "N": 40, "Si": 56}, "density_g_per_cm3": 2.37, "youngs_modulus_gpa": 128.327, "mean_coordination": 3.542, "mean_bond_length_angstrom": 1.936, "formation_energy_ev_per_atom": -0.563, "pressure_gpa": -3.248, "bulk_modulus_gpa": 88.741, "shear_modulus_gpa": 50.965, "electronic_dielectric_constant": 6.69, "hse06_gap_between_levels_at_gamma_ev": 1.129, "failures": [], "structure_from_the_learned_potential": {"cubic_cell_side_angstrom": 11.458, "positions_angstrom": {"H": [[4.953, 11.393, 6.3], [11.066, 1.649, 6.165], [5.492, 0.448, 8.908], [7.413, 1.378, 7.997], [1.928, 3.927, 9.978], [4.691, 9.745, 8.984], [8.537, 9.864, 7.58], [8.896, 2.62, 6.882], [3.32, 1.92, 8.873], [9.155, 2.723, 9.271], [2.962, 3.577, 3.111], [1.135, 5.163, 5.591], [7.098, 10.658, 5.621], [6.528, 4.654, 8.336]], "N": [[7.231, 5.03, 5.153], [10.784, 10.637, 8.648], [11.305, 6.602, 2.534], [6.458, 4.799, 2.506], [6.949, 7.221, 9.073], [11.16, 4.266, 8.777], [5.626, 6.505, 6.839], [9.022, 3.633, 6.896], [1.368, 4.979, 4.617], [8.605, 6.605, 6.887], [1.362, 8.823, 7.6], [0.778, 11.058, 11.028], [2.833, 9.853, 3.275], [4.197, 7.887, 4.889], [0.736, 1.833, 9.217], [4.352, 4.999, 4.781], [2.694, 7.154, 2.735], [1.728, 11.34, 8.185], [4.807, 7.763, 10.711], [5.627, 9.969, 3.555], [2.823, 6.525, 6.848], [0.058, 3.951, 2.423], [10.0, 8.163, 5.016], [9.767, 5.543, 0.666], [11.39, 3.269, 0.059], [8.466, 9.968, 3.576], [0.144, 10.612, 5.775], [7.514, 3.652, 0.044], [11.406, 9.826, 3.188], [7.048, 7.909, 4.897], [8.421, 7.104, 2.743], [0.03, 6.51, 6.899], [1.487, 5.682, 0.627], [8.76, 5.3, 9.438], [7.221, 6.462, 0.277], [1.334, 8.164, 4.972], [1.287, 8.702, 1.076], [9.652, 8.071, 9.109], [10.079, 5.333, 4.802], [5.551, 7.295, 2.545]], "Si": [[8.526, 8.29, 4.052], [11.403, 5.154, 3.655], [4.099, 6.538, 2.055], [11.404, 9.2, 4.754], [1.414, 10.026, 2.263], [7.028, 10.861, 4.15], [9.469, 3.962, 8.545], [0.323, 0.832, 5.142], [2.833, 4.057, 4.508], [5.884, 5.976, 8.47], [8.543, 2.596, 3.582], [5.4, 1.584, 2.072], [8.802, 4.225, 5.246], [9.271, 9.774, 8.864], [0.606, 10.331, 7.402], [6.97, 6.412, 2.025], [9.791, 6.997, 1.67], [4.278, 6.132, 10.134], [9.619, 9.215, 0.666], [0.259, 2.38, 1.572], [8.331, 5.175, 11.136], [11.066, 7.465, 9.986], [6.011, 1.744, 8.384], [11.357, 4.79, 0.912], [3.922, 9.212, 10.15], [1.305, 7.069, 1.687], [0.329, 9.341, 11.231], [6.216, 2.621, 10.69], [0.508, 0.172, 9.45], [4.895, 1.424, 6.177], [4.289, 10.674, 2.666], [2.093, 1.564, 8.097], [8.547, 6.837, 8.616], [7.121, 3.351, 1.748], [10.361, 1.202, 3.125], [3.215, 5.037, 0.464], [2.765, 8.31, 4.048], [1.429, 7.495, 6.537], [4.074, 2.715, 0.371], [4.053, 10.939, 0.312], [7.76, 9.917, 10.839], [5.617, 8.304, 4.007], [6.312, 1.853, 4.256], [2.578, 6.219, 8.607], [0.573, 3.327, 9.935], [9.849, 10.468, 2.604], [1.776, 0.394, 0.817], [1.882, 8.416, 9.213], [2.553, 2.033, 5.8], [0.332, 5.815, 8.493], [7.116, 6.532, 5.97], [10.081, 6.673, 5.926], [5.95, 4.372, 4.188], [6.286, 0.382, 0.172], [6.58, 7.761, 10.679], [4.226, 6.436, 5.87]]}}, "structure_relaxed_by_dft": {"cubic_cell_side_angstrom": 11.458, "positions_angstrom": {"H": [[4.912, 11.348, 6.327], [11.074, 1.676, 6.177], [5.449, 0.386, 8.934], [7.42, 1.307, 8.021], [1.933, 3.956, 9.96], [4.582, 9.726, 8.894], [8.513, 9.815, 7.645], [8.66, 2.657, 6.903], [3.334, 1.925, 8.871], [9.172, 2.675, 9.261], [2.947, 3.549, 3.136], [1.11, 5.146, 5.611], [7.15, 10.744, 5.606], [6.484, 4.624, 8.351]], "N": [[7.232, 5.031, 5.162], [10.78, 10.619, 8.665], [11.312, 6.595, 2.503], [6.464, 4.788, 2.515], [6.966, 7.203, 9.069], [11.17, 4.27, 8.756], [5.632, 6.511, 6.842], [9.016, 3.617, 6.889], [1.371, 4.989, 4.638], [8.621, 6.605, 6.89], [1.34, 8.818, 7.604], [0.787, 11.063, 11.022], [2.845, 9.881, 3.284], [4.212, 7.9, 4.88], [0.752, 1.835, 9.225], [4.345, 5.013, 4.797], [2.701, 7.165, 2.736], [1.712, 11.347, 8.166], [4.822, 7.772, 10.679], [5.65, 9.979, 3.552], [2.836, 6.549, 6.838], [0.075, 3.959, 2.431], [10.011, 8.159, 5.001], [9.739, 5.517, 0.685], [11.417, 3.296, 0.062], [8.491, 9.97, 3.566], [0.135, 10.618, 5.773], [7.486, 3.621, 0.064], [11.41, 9.843, 3.177], [7.064, 7.908, 4.892], [8.425, 7.124, 2.721], [0.038, 6.523, 6.899], [1.508, 5.688, 0.63], [8.755, 5.265, 9.443], [7.214, 6.454, 0.272], [1.341, 8.186, 4.962], [1.322, 8.73, 1.072], [9.652, 8.032, 9.174], [10.087, 5.335, 4.805], [5.561, 7.298, 2.542]], "Si": [[8.535, 8.297, 4.04], [11.416, 5.16, 3.658], [4.103, 6.593, 1.995], [11.404, 9.211, 4.74], [1.428, 10.065, 2.26], [7.054, 10.886, 4.123], [9.477, 3.929, 8.542], [0.335, 0.836, 5.164], [2.84, 4.064, 4.527], [5.877, 5.97, 8.475], [8.562, 2.62, 3.577], [5.354, 1.582, 2.043], [8.801, 4.226, 5.243], [9.271, 9.745, 8.923], [0.592, 10.328, 7.403], [6.975, 6.4, 2.028], [9.794, 7.014, 1.638], [4.25, 6.166, 10.12], [9.663, 9.246, 0.638], [0.266, 2.405, 1.567], [8.313, 5.144, 11.146], [11.016, 7.376, 10.108], [6.009, 1.664, 8.399], [11.371, 4.823, 0.922], [3.918, 9.204, 10.133], [1.319, 7.095, 1.667], [0.373, 9.319, 11.196], [6.144, 2.619, 10.689], [0.507, 0.172, 9.45], [4.923, 1.381, 6.173], [4.323, 10.65, 2.626], [2.107, 1.566, 8.1], [8.56, 6.81, 8.623], [7.144, 3.332, 1.79], [10.378, 1.22, 3.132], [3.225, 5.047, 0.451], [2.778, 8.333, 4.041], [1.431, 7.507, 6.52], [3.978, 2.729, 0.351], [4.063, 10.866, 0.307], [7.76, 9.928, 10.877], [5.634, 8.317, 4.001], [6.321, 1.88, 4.246], [2.568, 6.224, 8.574], [0.585, 3.335, 9.927], [9.854, 10.494, 2.585], [1.816, 0.418, 0.788], [1.853, 8.429, 9.231], [2.566, 2.035, 5.809], [0.325, 5.848, 8.508], [7.127, 6.539, 5.975], [10.092, 6.679, 5.926], [5.939, 4.372, 4.195], [6.239, 0.371, 0.139], [6.598, 7.763, 10.668], [4.235, 6.453, 5.862]]}}, "run_times": ["melt and quenches on learned NEPs in LAMMPS, and an anneal on PET-MAD-S 1.6, 6 runs (110 to 111 atoms): 6,051 to 6,250 s each on 4 vCPUs (AMD EPYC).", "r²SCAN+rVV10 relaxation in VASP, 6 runs (110 to 111 atoms): 471 to 884 s each on 16 vCPUs (AMD EPYC).", "r²SCAN response to a field in VASP, 4 runs (110 to 111 atoms): 1,207 to 2,341 s each on 16 vCPUs (AMD EPYC).", "r²SCAN response to a field in VASP (again, by damped steps, as the Born charges had missed their sum rule), 2 runs (110 to 111 atoms): 1,785 to 3,647 s each on 16 vCPUs (AMD EPYC, Intel Xeon).", "r²SCAN+rVV10 force constants in VASP, 4 runs (110 to 111 atoms): 450 to 1,320 s each on 16 vCPUs (AMD EPYC, Intel Xeon).", "r²SCAN+rVV10 elastic constants in VASP, 6 runs (110 to 111 atoms): 716 to 1,687 s each on 16 vCPUs (AMD EPYC, Intel Xeon).", "HSE06 levels in VASP, 4 runs (110 to 111 atoms): 104 to 165 s each on 16 vCPUs (AMD EPYC).", "r²SCAN optical spectrum in VASP, 4 runs (110 to 111 atoms): 524 to 802 s each on 16 vCPUs (AMD EPYC)."]}